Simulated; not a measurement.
{"material": "TaB on Ge(111)", "family": "metallic compounds on silicon and germanium", "design": {"semiconductor": "Ge", "face": "(111)", "contact": "TaB"}, "name": "TaB on Ge(111)", "semiconductor": "Ge", "semiconductor_face": "(111)", "contact": "TaB", "contact_structure": "relaxed from COD 2310099", "contact_space_group": "Cmcm", "spin": "none, so any magnetic order is left out", "terminating_element": null, "segregated_element": null, "method": "Periodic cells of alternating semiconductor and contact, each with two interfaces and its own orientation of the contact, which takes the strain. The learned potential PET-MAD chose each cell's endings and arrangement. Our DFT code then relaxed all but the semiconductor's middle in r²SCAN (PAW, 480 eV). A barrier joins r²SCAN's Fermi level to the bulk's HSE06 band edges through the electrostatic potential in that middle, with spin–orbit coupling in the valence edge. It and the interface energy are means of the cell's two interfaces. The interface energy is against the bulk semiconductor and the strained contact, whose strain energy is the learned potential's, at the chemical potentials given, which are in the middle of any range that is left free, and against the pure element for any added atoms. That with no reservoir has each cell at the potentials that favour it least, of those that the two crystals allow. A relaxation has settled once its forces are under 0.12 eV/Å and the next step promises under 0.03 eV, or once they are under 0.35 eV/Å and two steps have gained under 0.03 eV.", "check_against_measurements": {"summary": "This method failed its comparison with measurements on such contacts. Against published barriers of 12 compound contacts on Si and Ge, half of them sputtered nitrides and most with one reading, it was 0.30 eV off (root mean square). The difference between two contacts was 0.36 eV off, which is worse than the 0.26 eV of predicting none, and had the right sign in only 7 of 18 pairs that differ by 0.2 eV or more. Three of the nitrides, including the worst miss, had an amorphous layer at the interface, which the calculation lacks, but it fails without them too. SiGe and interface energies are unchecked. So these values are this method's, and aren't known to be a real contact's.", "properties": {}}, "known_limit": "In the comparison with measurements, six of the seven contacts on Ge whose electron barriers were calculated under 0.35 eV measure 0.49 to 0.60 eV. So a low calculated electron barrier on Ge, or a high one for holes, is probably not a real contact's.", "notes": ["with one cell, the barrier is that of the arrangement found, and another search could give a different one", "every interface is clean and at 0 K; the search lets the outer 3 to 4 Å of each crystal mix, which for a reactive metal can take up most or all of the contact, as that may be only 11 Å thick", "the search is short and can miss the lowest arrangement, and the barriers have no image lowering or band bending", "the k-mesh is shifted to leave out the zone's centre, so states at a band's very edge aren't sampled; a negative barrier means that the Fermi level lies in the band, and its size is rough", "VASP supplied the band edges' small steps from the k-mesh to the true extrema, and the spin–orbit shift"], "caution": "Some of these results are doubtful; see the notes after them.", "electron_barrier_eV": 0.73, "hole_barrier_eV": -0.08, "hse06_band_gap_eV": 0.65, "interface_energy_J_per_m2": 1.66, "interface_energy_with_no_reservoir_J_per_m2": 1.66, "values_are": "means over the cells", "cells_without_a_result": 0, "barrier_standard_error_eV": 0.14, "barrier_standard_error_is": "from the 0.14 eV by which such a contact's cells usually scatter", "chemical_potentials_against_the_elements_eV": {"Ge": 0.0, "Ta": -0.88, "B": -0.88}, "cells": [{"contact_face": "(010)", "contact_strains_percent": [6.0, -4.6], "area_angstrom2": 41.8, "formula": "B24Ge44Ta24", "electron_barrier_eV": 0.73, "hole_barrier_eV": -0.08, "interface_energy_J_per_m2": 1.66, "k_mesh": [4, 4, 1], "largest_force_eV_per_angstrom": 0.081, "relaxation_settled": true, "thickest_mixed_layer_angstrom": 0.0, "contact_atoms": 48, "contact_atoms_over_3.6_angstrom_from_the_semiconductors": 32, "structure_from_the_learned_potential": {"lattice_angstrom": [[0.0, 6.951, 0.0], [-6.02, -3.476, 0.0], [-2.649, -2.634, 36.661]], "species": ["Ta", "Ta", "Ta", "Ta", "B", "B", "B", "B", "B", "B", "B", "B", "Ta", "Ta", "Ta", "Ta", "Ge", "Ge", "Ge", "Ge", "Ge", "Ge", "Ge", "Ge", "Ge", "Ge", "Ge", "Ge", "Ge", "Ge", "Ge", "Ge", "Ge", "Ge", "Ge", "Ge", "Ge", "Ge", "Ge", "Ge", "Ge", "Ge", "Ge", "Ge", "Ge", "Ge", "Ge", "Ge", "Ge", "Ge", "Ge", "Ge", "Ge", "Ge", "Ge", "Ge", "Ge", "Ge", "Ge", "Ge", "Ta", "Ta", "Ta", "Ta", "B", "B", "B", "B", "B", "B", "B", "B", "Ta", "Ta", "Ta", "Ta", "Ta", "Ta", "Ta", "Ta", "B", "B", "B", "B", "B", "B", "B", "B", "Ta", "Ta", "Ta", "Ta"], "cartesian_positions_angstrom": [[-1.93, -0.01, -15.259], [-4.94, -1.747, -15.26], [-3.44, 2.596, -15.255], [-0.421, 4.338, -15.254], [-1.176, 2.16, -14.508], [-2.684, 4.771, -14.505], [-5.692, 3.029, -14.487], [-4.189, 0.425, -14.486], [-1.93, 3.466, -13.578], [-0.424, 0.858, -13.568], [-3.435, -0.879, -13.563], [-4.939, 1.728, -13.524], [-2.652, 1.305, -12.712], [-4.165, 3.919, -12.71], [-1.204, 5.625, -12.707], [-5.719, -0.464, -12.708], [-4.929, 1.714, -11.181], [-1.934, 3.466, -11.141], [-0.361, 0.755, -11.11], [-3.492, -0.77, -11.106], [-3.935, -0.024, -8.654], [-1.981, 3.486, -8.634], [-6.009, -3.389, -8.642], [-5.976, 1.187, -7.858], [-3.977, 4.644, -7.773], [-1.984, 1.187, -7.768], [-2.007, 1.158, -5.325], [-4.013, -2.317, -5.325], [0.0, 4.634, -5.325], [0.0, 2.317, -4.506], [-2.007, 5.793, -4.506], [-4.013, 2.317, -4.506], [0.0, 2.317, -2.048], [-2.007, -1.158, -2.048], [-4.013, 2.317, -2.048], [-4.013, 0.0, -1.229], [0.0, 6.951, -1.229], [-2.007, 3.476, -1.229], [-4.013, 0.0, 1.229], [0.0, 0.0, 1.229], [-2.007, 3.476, 1.229], [-2.007, 1.158, 2.048], [-4.013, 4.634, 2.048], [0.0, 4.634, 2.048], [-2.007, 1.158, 4.506], [-4.013, -2.317, 4.506], [0.0, 4.634, 4.506], [0.0, 2.317, 5.325], [-2.007, 5.793, 5.325], [-4.013, 2.317, 5.325], [-2.03, 5.783, 7.766], [-0.041, 2.29, 7.811], [-4.061, 2.299, 7.814], [-2.063, 3.494, 8.61], [-4.029, -0.054, 8.611], [-0.067, 6.918, 8.748], [-5.384, 2.206, 11.108], [-0.779, 1.179, 11.11], [-3.847, -0.43, 11.109], [-2.293, 3.83, 11.111], [-3.077, 1.702, 12.683], [-0.065, 3.435, 12.683], [-4.553, 4.323, 12.691], [-1.597, 6.029, 12.699], [-5.334, 2.133, 13.524], [-0.82, 1.266, 13.526], [-3.828, -0.472, 13.558], [-2.323, 3.872, 13.558], [-0.066, 6.914, 14.469], [-4.582, 0.833, 14.474], [-1.57, 2.567, 14.475], [-3.076, 5.176, 14.491], [-3.83, 3.001, 15.236], [-5.336, -1.341, 15.237], [-0.815, 4.741, 15.238], [-2.321, 0.4, 15.238], [-4.58, 0.832, 17.072], [-1.57, 2.57, 17.074], [-0.065, 6.914, 17.07], [-3.074, 5.176, 17.074], [-0.817, 4.741, 17.815], [-3.827, 3.004, 17.815], [-2.322, 0.397, 17.815], [-5.332, -1.341, 17.815], [-0.065, 3.438, 18.826], [-3.075, 1.7, 18.826], [-1.569, 6.045, 18.826], [-4.58, 4.307, 18.825], [-2.322, 3.873, 19.57], [-5.332, 2.136, 19.566], [-3.827, -0.471, 19.567], [-0.817, 1.267, 19.57]]}, "structure_relaxed_in_r2scan": {"lattice_angstrom": [[0.0, 6.951, 0.0], [-6.02, -3.476, 0.0], [-2.663, -2.653, 36.705]], "species": ["Ta", "Ta", "Ta", "Ta", "B", "B", "B", "B", "B", "B", "B", "B", "Ta", "Ta", "Ta", "Ta", "Ge", "Ge", "Ge", "Ge", "Ge", "Ge", "Ge", "Ge", "Ge", "Ge", "Ge", "Ge", "Ge", "Ge", "Ge", "Ge", "Ge", "Ge", "Ge", "Ge", "Ge", "Ge", "Ge", "Ge", "Ge", "Ge", "Ge", "Ge", "Ge", "Ge", "Ge", "Ge", "Ge", "Ge", "Ge", "Ge", "Ge", "Ge", "Ge", "Ge", "Ge", "Ge", "Ge", "Ge", "Ta", "Ta", "Ta", "Ta", "B", "B", "B", "B", "B", "B", "B", "B", "Ta", "Ta", "Ta", "Ta", "Ta", "Ta", "Ta", "Ta", "B", "B", "B", "B", "B", "B", "B", "B", "Ta", "Ta", "Ta", "Ta"], "cartesian_positions_angstrom": [[-1.926, 0.001, -15.29], [-4.934, -1.733, -15.285], [-3.438, 2.606, -15.278], [-0.413, 4.351, -15.278], [-1.169, 2.172, -14.546], [-2.679, 4.786, -14.543], [-5.688, 3.039, -14.498], [-4.184, 0.442, -14.495], [-1.923, 3.48, -13.621], [-0.425, 0.868, -13.612], [-3.425, -0.861, -13.607], [-4.936, 1.743, -13.551], [-2.618, 1.333, -12.73], [-4.138, 3.955, -12.728], [-1.222, 5.627, -12.719], [-5.74, -0.468, -12.715], [-4.914, 1.748, -11.12], [-1.945, 3.476, -11.114], [-0.309, 0.67, -11.103], [-3.546, -0.657, -11.107], [-3.945, -0.032, -8.646], [-1.989, 3.481, -8.623], [-6.017, -3.395, -8.636], [-5.977, 1.178, -7.841], [-3.982, 4.638, -7.77], [-1.991, 1.17, -7.764], [-2.007, 1.158, -5.325], [-4.013, -2.317, -5.325], [0.0, 4.634, -5.325], [0.0, 2.317, -4.506], [-2.007, 5.793, -4.506], [-4.013, 2.317, -4.506], [0.0, 2.317, -2.048], [-2.007, -1.158, -2.048], [-4.013, 2.317, -2.048], [-4.013, 0.0, -1.229], [0.0, 6.951, -1.229], [-2.007, 3.476, -1.229], [-4.013, 0.0, 1.229], [0.0, 0.0, 1.229], [-2.007, 3.476, 1.229], [-2.007, 1.158, 2.048], [-4.013, 4.634, 2.048], [0.0, 4.634, 2.048], [-2.007, 1.158, 4.506], [-4.013, -2.317, 4.506], [0.0, 4.634, 4.506], [0.0, 2.317, 5.325], [-2.007, 5.793, 5.325], [-4.013, 2.317, 5.325], [-2.03, 5.783, 7.761], [-0.036, 2.284, 7.801], [-4.056, 2.305, 7.801], [-2.051, 3.489, 8.621], [-4.022, -0.06, 8.62], [-0.046, 6.916, 8.672], [-5.426, 2.256, 11.104], [-0.76, 1.104, 11.099], [-3.889, -0.362, 11.107], [-2.259, 3.757, 11.108], [-3.09, 1.693, 12.724], [-0.073, 3.424, 12.712], [-4.527, 4.333, 12.7], [-1.643, 5.998, 12.713], [-5.339, 2.126, 13.565], [-0.829, 1.255, 13.564], [-3.834, -0.475, 13.607], [-2.337, 3.859, 13.605], [-0.073, 6.905, 14.481], [-4.59, 0.827, 14.508], [-1.578, 2.556, 14.506], [-3.085, 5.168, 14.536], [-3.842, 2.995, 15.273], [-5.345, -1.352, 15.267], [-0.824, 4.734, 15.267], [-2.325, 0.392, 15.274], [-4.587, 0.824, 17.099], [-1.58, 2.562, 17.099], [-0.074, 6.904, 17.101], [-3.082, 5.17, 17.104], [-0.826, 4.733, 17.832], [-3.834, 2.997, 17.833], [-2.33, 0.39, 17.834], [-5.341, -1.348, 17.831], [-0.072, 3.432, 18.859], [-3.084, 1.693, 18.86], [-1.577, 6.038, 18.86], [-4.589, 4.3, 18.857], [-2.33, 3.866, 19.592], [-5.34, 2.126, 19.591], [-3.838, -0.479, 19.589], [-0.823, 1.262, 19.592]]}}], "notes_on_the_results": {"notes": ["at hole barriers under 0.02 eV the Fermi level is inside r²SCAN's own valence band, whose holes may hold the barrier up"]}, "run_times": ["structure search with the learned potential PET-MAD, 3 runs (92 to 164 atoms): 930 to 1,463 s each on 16 vCPUs (AMD EPYC).", "r²SCAN relaxation in our DFT code (92 atoms): 53 s on 16 vCPUs (AMD EPYC).", "r²SCAN single point in our DFT code (92 atoms): 270 s on 16 vCPUs (Intel Xeon)."]}